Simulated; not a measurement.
{"title": "HF replacing CH₃ on (*O)₃Si(CH₃), with H₂O as the proton's relay, on amorphous SiO₂ with 4.1 Si–CH₃ per nm², at site 1", "sort": "exchange of an end group", "process": "chemical etching, by neutral molecules or atoms in a vacuum, with no ions, light or solvent", "equation": "(*O)₃Si(CH₃) + HF(g) + H₂O(g) → (*O)₃SiF + CH₄(g) + H₂O(g)", "notation": "A star marks an atom that is bound to the rest of the solid, a dot a dangling bond, and (g) one molecule or atom in the gas.", "surface": "amorphous SiO₂ with 4.1 Si–CH₃ per nm². The values are those of this slab's site 1 alone, and a glass's other sites can differ widely, even with the same formula.", "molecules": ["HF, hydrogen fluoride", "H₂O, water"], "series": [{"series": "A molecule breaks one of a surface atom's bonds (the etchant: HF; the surface: amorphous SiO₂ with 4.1 Si–CH₃ per nm²; the site: 1; the bond: to CH₃; the atom's end groups: (CH₃); the atom's bonds to the solid: 3)", "what_changes": "the proton's relay", "here": "H₂O"}, {"series": "A molecule breaks one of a surface atom's bonds (the etchant: HF; the proton's relay: H₂O; the atom's end groups: (CH₃); the atom's bonds to the solid: 3; the kind of bond: an end group's)", "what_changes": "the surface and its site", "here": "amorphous SiO₂ with 4.1 Si–CH₃ per nm²; site 1; (*O)₃Si(CH₃); bond to CH₃"}], "method": {"slab": "The slab was cut from a glass that the learned potential PET-MAD-S 1.6 quenched from the melt, and that r²SCAN+rVV10 relaxed to zero stress. Its lower part is held, and the cut bonds there are capped with H or OH. That potential chose which silanols to condense, and annealed the top, and r²SCAN+rVV10 then chose among several forms. CH₃ took the place of every silanol's OH, and one Si bears two. For this record DFT relaxed all but the 34 held atoms of the slab's 113 (Si₂₉C₆H₂₄O₅₄), in a periodic cell of 12.05 by 12.04 Å at 91° (1.45 nm²) that is 25 Å high.", "dft": "Plane-wave PAW DFT, with a cutoff of 570 eV (around which the plane waves fade out), the Γ point alone, Gaussian smearing of 0.01 eV and a dipole correction. Each gas is one molecule in a box, at the same cutoff. Structures were converged on r²SCAN+rVV10's own forces, to 0.03 eV/Å unless a doubt says otherwise, by our optimiser, in which a learned potential only chooses the next point. Each energy is then a single point with a search for lower electronic states, magnetic ones included. The values in HSE06-D3(BJ), rev-vdW-DF2, RPBE and ωB97M-V are such single points on r²SCAN+rVV10's structures, and not those methods' own minima or saddles. RPBE has no dispersion term, so can put a state that dispersion binds, as it does a large adsorbed molecule, far too high.", "search": "Paths were searched with the potential PET-MAD (PET-MAD-S 1.6, learned from r²SCAN without spin), with D3(BJ) added. From 1 choice of reacting atoms it relaxed 157 poses with the bonds half made, tried to climb from 7 of them to saddles, and drove the bonds from 16 other starts, and found 21 paths, repeats included. 6 of the lowest paths were then tried in DFT. Each saddle has a negative curvature in DFT, and was followed down on both sides. A lower path, or another reaction altogether, may exist. Any barrier between the gas and the path's start wasn't searched for in DFT. Beside those counts, a second search from 24 new starts, with another learned potential, offered DFT two further paths. The lowest product was also sought by a second search, from new starts. Adsorbed forms were then sought again, by 236 relaxations on PET-MAD, this time also keeping those in which a proton passes to a base. DFT relaxed none of the new forms. DFT also relaxed an adsorbed form that an earlier search had met on this surface, for this step or another. That gave the adsorbed complex, in which one gas lies 5.7 Å from the nearest of the surface's reacting atoms. ", "clusters": "A value “on a cluster” is the slab's in ωB97M-V, plus the named method's less ωB97M-V's on CH11FO4Si2, which is cut from each structure around the reacting atoms, with H on its 5 cut bonds. A gas is its own cluster. Those runs are the DFT code's, all-electron and scalar-relativistic, with the functionals in x2c-TZVPPall with added diffuse functions, and with no counterpoise correction. CCSD(T) is on restricted Hartree–Fock orbitals, with a frozen core and frozen natural orbitals, in x2c-TZVPPall, and MP2 adds the step to x2c-QZVPPall with diffuse functions, without extrapolating. Whatever the cluster leaves out, such as most of a molecule's binding by dispersion, stays the hybrid's. As a test of the cut, the change from r²SCAN+rVV10 to ωB97M-V in the barrier differs by 0.03 eV between cluster and slab, or 2% of that value.", "zero_point_terms": "They are harmonic, from the vibrations of 13 atoms at and around the reacting bonds, with all the others held.", "warnings": "The optimiser's points go through the program's interface for dynamics, which can warn of a trajectory's energy whenever the search jumps to an unrelated structure. A real change of electronic state at a given structure shows against its single point, and is then listed as a doubt."}, "known_errors": ["Where 17 saddles from the same search were set against experiments, mostly for small molecules on silicon and metals, r²SCAN+rVV10's energy from the gas was off by 0.38 eV on average (70% of their mean size), and too low in 16. Against seven measured activation energies of eliminations from silanes, halodisilanes and germanes in the gas, r²SCAN+rVV10 with zero-point terms was off by 0.18 eV on average (8%), and missed our mark on the changes between like reactions (0.28 eV off, or about 100% of their mean size). On those molecules ωB97M-V (7%) and CCSD(T) (5%) met our marks. The highest step of one atom's removal didn't predict the measured activation energies of eight whole etches of Si and SiO₂, and missed our mark. Three of those, all by halogens or their atoms, had a stage for which no path to a stable product was found, and the other five were off by 0.8 eV on average (about 80%).", "In a random 44 steps with a whole barrier, a harder search from another seed moved that by a mean 0.04 eV (3%), and lowered no highest saddle by over 0.05 eV, but in two it found only a barrier 0.3 or 0.5 eV (5 or 48%) higher. Of eight with a partial or stray path, it lowered one by 1.05 eV (75% of those barriers' mean). Of 11 with no barrier, it gave a saddle in one. ", "Energies are electronic ones, extrapolated to no smearing, with no zero-point, thermal or entropy terms and no spin–orbit coupling. They hold for this slab and coverage, and the slab's size wasn't varied for this case.", "A lower adsorbed form may still lie nearby. "], "doubts": ["This is one patch of 1.5 nm² of one glass, whose sites differ from each other and from other patches'. It has strained small rings, and hollows about 5 Å deep. Its CH₃ are crowded, so taking one off can also release strain."], "reacting_bonds": {"mechanism_searched": "The reacting Si atom gains F, and the C atom from which it parts gains H. The proton goes by way of H₂O, which takes it and gives up one of its own.", "site_and_mechanism": "by a relay", "bonds_to_form": ["Si79–F114", "O116–H115", "C90–H117"], "bonds_to_break": ["F114–H115", "O116–H117", "Si79–C90"]}, "outcome": "Two saddles were found on the path. On the way other bonds change, and later change back (in intermediate 1, O80–H118 formed, and O116–H118 parted). A proton is held on the way by the surface's own O, so the surface helps this path as a base or a relay would. ", "values": [{"quantity": "barrier", "definition": "The energy of saddle 2 less that of the adsorbed complex. It's the path's largest rise from a minimum to a later saddle. The path itself starts 0.18 eV above the latter, and no barrier between those two was calculated.", "eV": {"r²SCAN+rVV10": 2.05, "CCSD(T) on a cluster": 2.41, "HSE06-D3(BJ)": 2.27, "rev-vdW-DF2": 2.1, "RPBE": 2.21, "ωB97M-V": 2.28}, "agreement": "The slab's 4 methods with dispersion span 0.23 eV, or 11% of r²SCAN+rVV10's value.", "zero_point_term_to_add_eV": {"r²SCAN+rVV10": -0.06}}, {"quantity": "saddle's energy from the gas", "definition": "The energy of saddle 2 less that of the reactants apart. It's negative where the saddle lies below the gas's level.", "eV": {"r²SCAN+rVV10": 0.92, "CCSD(T) on a cluster": 1.39, "HSE06-D3(BJ)": 1.2, "rev-vdW-DF2": 1.05, "RPBE": 1.79, "ωB97M-V": 1.23}, "agreement": "The slab's 4 methods with dispersion agree on the sign, and span 0.31 eV, or 34% of r²SCAN+rVV10's value. RPBE, without dispersion, has the same sign as r²SCAN+rVV10.", "zero_point_term_to_add_eV": {"r²SCAN+rVV10": 0.11}}, {"quantity": "reverse barrier", "definition": "The energy of saddle 2 less that of the path's end. It's the largest such rise on the way back from the path's end.", "eV": {"r²SCAN+rVV10": 3.04, "CCSD(T) on a cluster": 3.44, "HSE06-D3(BJ)": 3.15, "rev-vdW-DF2": 2.97, "RPBE": 3.38, "ωB97M-V": 3.25}, "agreement": "The slab's 4 methods with dispersion span 0.28 eV, or 9% of r²SCAN+rVV10's value.", "zero_point_term_to_add_eV": {"r²SCAN+rVV10": -0.02}}, {"quantity": "adsorption energy", "definition": "The energy of the adsorbed complex less that of the reactants apart. It's negative where the gas binds, before it reacts. Only places near the reacting sites were searched.", "eV": {"r²SCAN+rVV10": -1.12, "CCSD(T) on a cluster": -1.02, "HSE06-D3(BJ)": -1.06, "rev-vdW-DF2": -1.05, "RPBE": -0.42, "ωB97M-V": -1.05}, "agreement": "The slab's 4 methods with dispersion agree on the sign, and span 0.07 eV, or 6% of r²SCAN+rVV10's value. RPBE, without dispersion, has the same sign as r²SCAN+rVV10.", "zero_point_term_to_add_eV": {"r²SCAN+rVV10": 0.17}}, {"quantity": "reaction energy", "definition": "The energy of the products apart less that of the reactants apart. It's negative where the step releases energy. The surface after was relaxed from this path's end, and may not be in its lowest form.", "eV": {"r²SCAN+rVV10": -1.73, "CCSD(T) on a cluster": -1.68, "HSE06-D3(BJ)": -1.56, "rev-vdW-DF2": -1.58, "RPBE": -1.66, "ωB97M-V": -1.64}, "agreement": "The slab's 4 methods with dispersion agree on the sign, and span 0.17 eV, or 10% of r²SCAN+rVV10's value. RPBE, without dispersion, has the same sign as r²SCAN+rVV10.", "zero_point_term_to_add_eV": {"r²SCAN+rVV10": 0.04}}, {"quantity": "reaction energy before anything leaves", "definition": "The energy of the path's end less that of the reactants apart.", "eV": {"r²SCAN+rVV10": -2.12, "CCSD(T) on a cluster": -2.05, "HSE06-D3(BJ)": -1.95, "rev-vdW-DF2": -1.93, "RPBE": -1.59, "ωB97M-V": -2.02}, "agreement": "The slab's 4 methods with dispersion agree on the sign, and span 0.19 eV, or 9% of r²SCAN+rVV10's value. RPBE, without dispersion, has the same sign as r²SCAN+rVV10.", "zero_point_term_to_add_eV": {"r²SCAN+rVV10": 0.13}}, {"quantity": "desorption energy of what leaves", "definition": "The energy of the products apart less that of the path's end. It includes the surface's relaxation afterwards, and no barrier to it was searched for.", "eV": {"r²SCAN+rVV10": 0.39, "CCSD(T) on a cluster": 0.37, "HSE06-D3(BJ)": 0.39, "rev-vdW-DF2": 0.34, "RPBE": -0.07, "ωB97M-V": 0.38}, "agreement": "The slab's 4 methods with dispersion agree on the sign, and span 0.05 eV, or 13% of r²SCAN+rVV10's value. RPBE, without dispersion, has the opposite sign to r²SCAN+rVV10.", "zero_point_term_to_add_eV": {"r²SCAN+rVV10": -0.09}}], "rate_constants": {"about": "log₁₀ of rates in s⁻¹ over one saddle at one site, by harmonic transition-state theory. Each takes its method's energies, and r²SCAN+rVV10's quantum vibrations of the atoms that the zero-point terms cover, with those under 50 cm⁻¹ raised to that. The spread is that of the methods with dispersion. It isn't the whole error, since tunnelling, other paths, anharmonic motion and the other atoms' entropy are left out. None is given where a barrier is too low for the theory, or from a molecule that the method binds by under 3kT. They haven't been checked against measurements, and aren't rates of growth or etching.", "tables": [{"of": "From the adsorbed complex over saddle 2. The molecule can desorb instead, so this doesn't rank gases by how readily they react.", "rates": [{"celsius": 25, "log10_per_second": {"r²SCAN+rVV10": -22.6, "CCSD(T) on a cluster": -28.7, "HSE06-D3(BJ)": -26.3, "rev-vdW-DF2": -23.5, "RPBE": -25.4, "ωB97M-V": -26.5}, "spread_in_decades": 6.1}, {"celsius": 250, "log10_per_second": {"r²SCAN+rVV10": -8.5, "CCSD(T) on a cluster": -11.9, "HSE06-D3(BJ)": -10.6, "rev-vdW-DF2": -9.0, "RPBE": -10.1, "ωB97M-V": -10.7}, "spread_in_decades": 3.4}, {"celsius": 600, "log10_per_second": {"r²SCAN+rVV10": -1.0, "CCSD(T) on a cluster": -3.1, "HSE06-D3(BJ)": -2.3, "rev-vdW-DF2": -1.3, "RPBE": -2.0, "ωB97M-V": -2.3}, "spread_in_decades": 2.1}]}, {"of": "Backwards from the path's end over saddle 2. The molecule can desorb instead, so this doesn't rank gases by how readily they react.", "rates": [{"celsius": 25, "log10_per_second": {"r²SCAN+rVV10": -41.6, "CCSD(T) on a cluster": -48.3, "HSE06-D3(BJ)": -43.5, "rev-vdW-DF2": -40.5, "RPBE": null, "ωB97M-V": -45.2}, "spread_in_decades": 7.8}, {"celsius": 250, "log10_per_second": {"r²SCAN+rVV10": -20.4, "CCSD(T) on a cluster": -24.2, "HSE06-D3(BJ)": -21.4, "rev-vdW-DF2": -19.7, "RPBE": null, "ωB97M-V": -22.4}, "spread_in_decades": 4.5}, {"celsius": 600, "log10_per_second": {"r²SCAN+rVV10": -9.2, "CCSD(T) on a cluster": -11.5, "HSE06-D3(BJ)": -9.8, "rev-vdW-DF2": -8.8, "RPBE": null, "ωB97M-V": -10.4}, "spread_in_decades": 2.7}]}]}, "notes": ["A separate search over sites and conformers found no product of this equation alone that lies more than 0.05 eV below this path's."], "states": {"about": "All of these are r²SCAN+rVV10's, unless a key names another method. An atom's number is its place in the cell, and a bonded neighbour is any atom within about 1.3 times the sum of the covalent radii, which at a saddle can be a mere contact. Energies count from the surface before the step, with any arriving gas far away. An imaginary wavenumber is from DFT's curvature along a direction that the optimiser's model gave, so its size is a lower limit. Stiff vibrations are the harmonic ones above 1300 cm⁻¹, of the atoms around the reacting bonds alone. A slab's gap and edges are those of the whole thin slab at its k-points, surface states and underside included, so they aren't the material's own. Where a molecule has no bound empty level, its LUMO is a state of its box. The dipole is the whole cell's, and is positive where its positive end is on top.", "in_order": [{"state": "the surface before the step", "is": "a minimum", "lengths_Å": {"Si79–C90": 1.85}, "stiff_vibrations_per_cm": [1456, 1461, 3035, 3107, 3137], "bonded_neighbours_Å": {"Si79": "O70 1.62, O80 1.64, O68 1.67, C90 1.85", "C90": "H91 1.09, H92 1.09, H93 1.09, Si79 1.85"}, "bader_charges_e": {"Si79": 3.23, "C90": -0.77}, "gap_eV": {"r²SCAN+rVV10": 6.15, "HSE06-D3(BJ)": 6.98}, "band_edges_from_the_vacuum_eV": {"r²SCAN+rVV10": {"highest_filled": -7.25, "lowest_empty": -1.11}, "HSE06-D3(BJ)": {"highest_filled": -7.93, "lowest_empty": -0.94}}, "dipole_e_Å": 0.12}, {"state": "the first arriving gas", "is": "a molecule of HF", "lengths_Å": {"F114–H115": 0.92}, "stiff_vibrations_per_cm": [4095], "bonded_neighbours_Å": {"F114": "H115 0.92", "H115": "F114 0.92"}, "bader_charges_e": {"F114": -0.72, "H115": 0.72}, "homo_lumo_gap_eV": {"r²SCAN+rVV10": 9.73, "HSE06-D3(BJ)": 10.74}}, {"state": "the second arriving gas", "is": "a molecule of H₂O", "lengths_Å": {"O116–H117": 0.96}, "stiff_vibrations_per_cm": [1643, 3811, 3912], "bonded_neighbours_Å": {"O116": "H117 0.96, H118 0.96", "H117": "O116 0.96"}, "bader_charges_e": {"O116": -1.14, "H117": 0.57}, "homo_lumo_gap_eV": {"r²SCAN+rVV10": 7.22, "HSE06-D3(BJ)": 7.97}}, {"state": "the adsorbed complex", "is": "a minimum off the path, the lowest that was found with the gas whole, which may lie at another site", "energy_eV": -1.12, "lengths_Å": {"O116–H115": 1.58, "F114–H115": 0.96, "O116–H117": 0.97, "H117–O63": 2.03, "H118–O38": 2.06}, "bonded_neighbours_Å": {"O38": "Si34 1.64, Si45 1.65", "O63": "Si48 1.64, Si74 1.68", "F114": "H115 0.96", "H115": "F114 0.96", "O116": "H117 0.97, H118 0.97", "H117": "O116 0.97", "H118": "O116 0.97"}, "bader_charges_e": {"O38": -1.68, "O63": -1.68, "F114": -0.79, "H115": 0.74, "O116": -1.21, "H117": 0.61, "H118": 0.61, "sum over the atoms from the gas": -0.03}, "gap_eV": {"r²SCAN+rVV10": 6.06, "HSE06-D3(BJ)": 6.96}, "dipole_e_Å": -0.18}, {"state": "the path's start", "is": "a minimum", "energy_eV": -0.94, "lengths_Å": {"Si79–F114": 3.59, "O116–H115": 1.6, "C90–H117": 4.53, "F114–H115": 0.96, "O116–H117": 0.96, "Si79–C90": 1.85}}, {"state": "saddle 1", "is": "a saddle", "energy_eV": -0.05, "lengths_Å": {"Si79–F114": 1.86, "O116–H115": 1.04, "C90–H117": 4.72, "F114–H115": 1.41, "O116–H117": 0.96, "Si79–C90": 1.87}, "angles_deg": {"H115–F114–Si79": 115, "C90–Si79–F114": 86, "F114–H115–O116": 151, "H117–O116–H115": 108, "O116–H117–C90": 65, "Si79–C90–H117": 55}, "imaginary_wavenumber_per_cm": 441, "bonded_neighbours_Å": {"Si79": "O70 1.64, O80 1.75, O68 1.77, F114 1.86, C90 1.87", "C90": "H93 1.09, H91 1.09, H92 1.10, Si79 1.87", "F114": "Si79 1.86", "H115": "O116 1.04", "O116": "H117 0.96, H115 1.04, H118 1.19", "H117": "O116 0.96"}, "bader_charges_e": {"Si79": 3.23, "C90": -0.71, "F114": -0.85, "H115": 0.68, "O116": -1.19, "H117": 0.61}, "gap_eV": {"r²SCAN+rVV10": 5.76, "HSE06-D3(BJ)": 6.42}, "dipole_e_Å": 0.46, "other_bonds_since_the_reactants": "O80–H118 formed, and O116–H118 parted"}, {"state": "intermediate 1", "is": "a minimum", "energy_eV": -0.1, "lengths_Å": {"Si79–F114": 1.75, "O116–H115": 0.98, "C90–H117": 4.93, "F114–H115": 1.72, "O116–H117": 0.96, "Si79–C90": 1.88}, "other_bonds_since_the_reactants": "O80–H118 formed, and O116–H118 parted"}, {"state": "saddle 2", "is": "a saddle", "energy_eV": 0.92, "lengths_Å": {"Si79–F114": 1.69, "O116–H115": 0.97, "C90–H117": 1.45, "F114–H115": 2.23, "O116–H117": 1.17, "Si79–C90": 2.11}, "angles_deg": {"H115–F114–Si79": 107, "C90–Si79–F114": 83, "F114–H115–O116": 102, "H117–O116–H115": 101, "O116–H117–C90": 177, "Si79–C90–H117": 77}, "imaginary_wavenumber_per_cm": 807, "bonded_neighbours_Å": {"Si79": "O70 1.66, O80 1.70, O68 1.74, F114 1.69, C90 2.11", "C90": "H92 1.09, H91 1.09, H93 1.10, Si79 2.11", "F114": "Si79 1.69", "H115": "O116 0.97", "O116": "H115 0.97, H118 1.01, H117 1.17", "H117": "O116 1.17"}, "bader_charges_e": {"Si79": 3.27, "C90": -0.68, "F114": -0.89, "H115": 0.63, "O116": -1.15, "H117": 0.55}, "gap_eV": {"r²SCAN+rVV10": 5.72, "HSE06-D3(BJ)": 6.43}, "dipole_e_Å": 0.46}, {"state": "the path's end", "is": "a minimum", "energy_eV": -2.12, "lengths_Å": {"Si79–F114": 1.59, "O116–H115": 0.96, "C90–H117": 1.09, "F114–H115": 2.2, "O116–H117": 2.77, "Si79–C90": 4.61}, "bonded_neighbours_Å": {"Si79": "F114 1.59, O70 1.60, O80 1.62, O68 1.64", "C90": "H93 1.09, H117 1.09, H92 1.09, H91 1.09", "F114": "Si79 1.59", "H115": "O116 0.96", "O116": "H118 0.96, H115 0.96", "H117": "C90 1.09"}, "bader_charges_e": {"Si79": 3.35, "C90": 0.0, "F114": -0.88, "H115": 0.58, "O116": -1.15, "H117": 0.01}, "gap_eV": {"r²SCAN+rVV10": 5.9, "HSE06-D3(BJ)": 7.08}, "dipole_e_Å": -0.09}, {"state": "the surface after the step", "is": "a minimum", "lengths_Å": {"Si79–F114": 1.58}, "bonded_neighbours_Å": {"Si79": "F114 1.58, O70 1.60, O80 1.62, O68 1.65", "F114": "Si79 1.58"}, "bader_charges_e": {"Si79": 3.35, "F114": -0.87}, "gap_eV": {"r²SCAN+rVV10": 6.2, "HSE06-D3(BJ)": 7.07}, "band_edges_from_the_vacuum_eV": {"r²SCAN+rVV10": {"highest_filled": -7.53, "lowest_empty": -1.33}, "HSE06-D3(BJ)": {"highest_filled": -8.21, "lowest_empty": -1.14}}, "dipole_e_Å": -0.07}, {"state": "the first leaving gas", "is": "a molecule of CH₄", "lengths_Å": {"C90–H117": 1.09}, "bonded_neighbours_Å": {"C90": "H91 1.09, H117 1.09, H92 1.09, H93 1.09", "H117": "C90 1.09"}, "bader_charges_e": {"C90": 0.02, "H117": -0.01}, "homo_lumo_gap_eV": {"r²SCAN+rVV10": 9.73, "HSE06-D3(BJ)": 10.18}}, {"state": "the second leaving gas", "is": "a molecule of H₂O", "lengths_Å": {"O116–H115": 0.96}, "stiff_vibrations_per_cm": [1641, 3811, 3912], "bonded_neighbours_Å": {"H115": "O116 0.96", "O116": "H118 0.96, H115 0.96"}, "bader_charges_e": {"H115": 0.57, "O116": -1.14}, "homo_lumo_gap_eV": {"r²SCAN+rVV10": 7.22, "HSE06-D3(BJ)": 7.97}}]}, "structures": {"about": "Positions in Å of the reacting groups and the atoms that hold them, with the vacuum along +z. The minima and saddles are r²SCAN+rVV10's. The slab is periodic in its plane, so two bonded atoms may be printed a cell apart.", "the path's start": "O68 11.71 6.21 13.40; O70 9.74 6.97 14.96; Si79 11.32 6.62 14.96; O80 12.08 8.04 15.37; C90 11.98 5.40 16.18; H91 12.01 4.37 15.81; H92 13.01 5.69 16.42; H93 11.40 5.42 17.10; F114 9.44 6.73 18.02; H115 9.67 7.61 17.73; O116 10.20 9.06 17.28; H117 10.78 9.38 17.98; H118 10.79 8.90 16.52", "saddle 1": "O68 11.80 6.32 13.57; O70 9.80 6.94 14.90; Si79 11.35 6.56 15.27; O80 12.29 8.02 15.48; C90 12.29 5.07 15.92; H91 12.45 4.30 15.17; H92 13.28 5.44 16.21; H93 11.84 4.64 16.81; F114 10.87 6.85 17.05; H115 11.02 8.18 17.50; O116 11.42 9.13 17.40; H117 12.08 9.26 18.09; H118 11.96 8.74 16.41", "saddle 2": "O68 11.83 6.18 13.58; O70 9.88 7.01 14.78; Si79 11.41 6.53 15.23; O80 12.33 7.92 15.55; C90 12.68 4.93 15.74; H91 12.00 4.28 15.20; H92 13.64 4.84 15.22; H93 12.75 4.40 16.70; F114 10.87 6.33 16.82; H115 12.62 6.70 18.15; O116 13.35 6.76 17.51; H117 13.02 5.96 16.72; H118 13.08 7.52 16.91", "the path's end": "O68 11.71 6.22 13.42; O70 9.68 7.00 14.94; Si79 11.25 6.73 14.91; O80 12.11 8.04 15.38; C90 14.20 3.26 15.64; H91 13.18 3.34 15.26; H92 14.74 2.51 15.06; H93 14.17 2.97 16.69; F114 11.67 5.63 15.98; H115 13.62 6.11 16.90; O116 14.46 6.54 17.05; H117 14.70 4.22 15.54; H118 14.23 7.42 17.35"}, "run_times": ["search for the step's paths with the learned potential PET-MAD and D3(BJ) (118 atoms): 3,002 s on 16 vCPUs (AMD EPYC).", "starts for a second search with the learned potential PET-MAD and D3(BJ) (118 atoms): 426 s on 8 vCPUs (Intel Xeon).", "searches for saddles and their ends with a learned potential, and not DFT (118 atoms): 130 s on one shared H100.", "single points on a second search's paths with the learned potential PET-MAD and D3(BJ) (118 atoms): 152 s on 4 vCPUs (AMD EPYC).", "r²SCAN+rVV10 relaxation, with the learned potential PET-MAD choosing the steps, 12 runs (110 to 118 atoms): 46 to 144 s each on 16 vCPUs (AMD EPYC, AMD EPYC 9755, Intel Xeon, Intel Xeon 6975P-C).", "r²SCAN+rVV10 single point, with a search for lower electronic states, 20 runs (110 to 118 atoms): 41 to 157 s each on 16 vCPUs (AMD EPYC, AMD EPYC 9755, AMD EPYC 9R45, Intel Xeon, Intel Xeon 6975P-C).", "r²SCAN+rVV10 relaxation of a molecule in the DFT code, with the learned potential PET-MAD choosing the steps, 7 runs (2 to 5 atoms): 11 to 37 s each on 8 vCPUs (AMD EPYC, Intel Xeon).", "r²SCAN+rVV10 single point of a molecule in the DFT code, with a search for lower electronic states, 7 runs (2 to 5 atoms): 12 to 38 s each on 8 vCPUs (AMD EPYC, AMD EPYC 9755, Intel Xeon).", "r²SCAN+rVV10 search for saddles and their ends in the DFT code, with the learned potential PET-MAD choosing the steps (118 atoms): 1,268 s on 16 vCPUs (AMD EPYC 9R45).", "search for the lowest product with the learned potential PET-MAD and D3(BJ), 2 runs (115 to 118 atoms): 306 to 337 s each on 16 vCPUs (AMD EPYC).", "first guesses at the step's saddles with the learned potential PET-MAD and D3(BJ) (115 atoms): 441 s on 16 vCPUs (AMD EPYC).", "relaxations with a learned potential, and not DFT (110 atoms): 27 s on one shared H100.", "checks of the proposed structures with the learned potential PET-MAD and D3(BJ) (115 atoms): 57 s on 8 vCPUs (AMD EPYC).", "rev-vdW-DF2 single point of a molecule in the DFT code, with a search for lower electronic states, 5 runs (2 to 5 atoms): 9 to 41 s each on 8 vCPUs (AMD EPYC, Intel Xeon).", "RPBE single point of a molecule in the DFT code, with a search for lower electronic states, 5 runs (2 to 5 atoms): 6 to 18 s each on 8 vCPUs (AMD EPYC, Intel Xeon).", "HSE06-D3(BJ) single point of a molecule in the DFT code, with a search for lower electronic states, 5 runs (2 to 5 atoms): 12 to 61 s each on 8 vCPUs (AMD EPYC, Intel Xeon).", "ωB97M-V single point of a molecule in the DFT code, with a search for lower electronic states, 5 runs (2 to 5 atoms): 30 to 142 s each on 8 vCPUs (AMD EPYC, Intel Xeon).", "rev-vdW-DF2 single point, with a search for lower electronic states (113 atoms): 103 s on 16 vCPUs (AMD EPYC 9755).", "RPBE single point, with a search for lower electronic states (113 atoms): 47 s on 16 vCPUs (AMD EPYC).", "HSE06-D3(BJ) single point, with a search for lower electronic states (113 atoms): 200 s on 16 vCPUs (AMD EPYC).", "ωB97M-V single point, with a search for lower electronic states (113 atoms): 486 s on 16 vCPUs (AMD EPYC).", "rev-vdW-DF2 single points on 4 structures in the DFT code, with a search for lower electronic states (118 atoms): 205 s on 16 vCPUs (Intel Xeon 6975P-C).", "RPBE single points on 4 structures in the DFT code, with a search for lower electronic states (118 atoms): 200 s on 16 vCPUs (AMD EPYC 9755).", "HSE06-D3(BJ) single points on 4 structures in the DFT code, with a search for lower electronic states (118 atoms): 84 s on one H100.", "ωB97M-V single points on 4 structures in the DFT code, with a search for lower electronic states (118 atoms): 96 s on one H100.", "r²SCAN+rVV10 force constants by finite differences in the DFT code, 9 runs (110 to 118 atoms): 232 to 2,477 s each on 16 vCPUs (AMD EPYC, AMD EPYC 9755, Intel Xeon, Intel Xeon 6975P-C).", "r²SCAN+rVV10 force constants by finite differences in the DFT code, 5 runs (2 to 5 atoms): 25 to 99 s each on 8 vCPUs (AMD EPYC, Intel Xeon).", "search for adsorbed complexes with the learned potential PET-MAD and D3(BJ), 4 runs (118 atoms): 576 to 885 s each on 16 vCPUs (AMD EPYC, AMD EPYC 9755).", "r²SCAN+rVV10 search for a saddle and its ends in the DFT code, with the learned potential PET-MAD choosing the steps, 2 runs (118 atoms): 409 to 545 s each on 16 vCPUs (AMD EPYC, Intel Xeon).", "rev-vdW-DF2 single points on 5 structures in the DFT code, with a search for lower electronic states (118 atoms): 167 s on 16 vCPUs (AMD EPYC).", "RPBE single points on 5 structures in the DFT code, with a search for lower electronic states (118 atoms): 116 s on 16 vCPUs (AMD EPYC).", "HSE06-D3(BJ) single points on 5 structures in the DFT code, with a search for lower electronic states (118 atoms): 68 s on one H100.", "ωB97M-V single points on 5 structures in the DFT code, with a search for lower electronic states (118 atoms): 118 s on one H100.", "single points of a molecule or a capped cluster in HSE06-D3(BJ), ωB97M-V, r²SCAN+rVV10, in a triple-zeta basis, in the DFT code, 10 runs (2 to 19 atoms): 3 to 17 s each on 8 vCPUs (AMD EPYC, AMD EPYC 9755).", "CCSD(T) of a molecule or a capped cluster in a triple-zeta basis, with MP2 in a quadruple-zeta one, in the DFT code, 6 runs (11 to 19 atoms): 32 to 104 s each on 16 vCPUs (AMD EPYC 9755, Intel Xeon).", "CCSD(T) of a molecule or a capped cluster in a triple-zeta basis, with MP2 in a quadruple-zeta one, in the DFT code, 4 runs (2 to 5 atoms): 3 to 4 s each on 8 vCPUs (AMD EPYC)."]}